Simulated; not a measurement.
{"formula": "Y6AsTe5", "space_group": "C2/m", "property": "optical response and colour of a metal", "method": {"name": "r²SCAN+rVV10", "program": "dft", "known_error": "In our tests on 21 metals, its reflectance near 633 nm missed the measured one by 4 percentage points in the median, but by 19 to 28 in copper, TiN and AuAl₂, and in an earlier test by 38 in VN."}, "notes": ["The spectrum is that of independent particles, without local fields or spin–orbit coupling. The free electrons' damping isn't calculated, but taken as 0.1 eV. The transitions between bands are smeared by 0.1 eV, and their lifetimes, which would smooth peaks and dips, are left out.", "A reflectance is a flat surface's at normal incidence, and the colour is that of its mirror reflection in daylight. They and ε are means over polarisations. The film is free-standing and has that mean ε, and the sunlight is AM1.5G. The sphere is far smaller than the wavelength, and a value for a range is a mean over photon energy. The dip is the lowest clear local minimum from 390 to 750 nm, and its place is only rough.", "The lowest plasmon is taken as the first energy at which ε₁ rises through zero with an ε₂ under 2, or under 5 if that zero is sharp. The strongest peak of energy loss can lie far higher. Over 8 eV ε₁ often grazes zero, so the plasmon can be many eV wide, and another zero could have counted. Its energy hasn't been tested against measurement."], "values": {"unscreened_plasma_energy_of_free_electrons_eV": 2.95, "least_unscreened_plasma_energy_over_polarisations_eV": 2.58, "polarisation_of_plasmon_and_onset": "in the direction in which the crystal conducts best", "lowest_plasmon_eV": 16.07, "interband_onset_eV": null, "reflectance_percent": {"450 nm": 18, "550 nm": 16, "633 nm": 27, "650 nm": 30}, "permittivity_at_633_nm": {"ε1": -0.03, "ε2": 3.6}, "dip_in_reflectance": {"wavelength_nm": 540, "reflectance_percent": 16}, "interband_ε2": {"0.5 eV": 66, "0.75 eV": 40, "1 eV": 20, "1.25 eV": 9.2, "1.5 eV": 5.5, "2 eV": 3.4, "3 eV": 3.0, "5 eV": 9.5}, "plasmonic_quality_−ε1/ε2_at_633_nm": 0.01, "colour_CIELAB": {"L*": 50, "a*": 12, "b*": 0, "C*": 12}, "sunlight_absorbed_by_an_opaque_piece_percent": 54, "daylight_through_a_10_nm_film_percent": 71, "width_of_hyperbolic_range_eV": 0.0, "absorption_of_a_small_sphere_in_water_um2_per_um3": {"400 to 700 nm": 18, "700 to 1350 nm": 17}, "mean_interband_ε2_from_800_to_2500_nm": 25}, "structure": {"cell": {"a": 7.461, "b": 12.951, "c": 7.458, "beta": 109.46}, "sites": [["Y", "4i", 0.2257, 0, 0.7636], ["Y", "8j", 0.2287, 0.153, 0.2299], ["As", "2a", 0, 0, 0], ["Te", "2d", 0, 0.5, 0.5], ["Te", "4g", 0, 0.335, 0], ["Te", "4h", 0, 0.1751, 0.5]], "relaxed_in": "r²SCAN+rVV10", "starting_structure": "a calculated one from the Alexandria database"}, "ground_state": {"method": "r²SCAN+rVV10", "program": "dft", "energy_above_hull_meV_per_atom": 12, "magnetic_order": "none"}, "notes_on_the_results": {"notes": ["The free electrons' plasma energy is 2.95 eV (3.3 at 35° from a, 2.9 along b and 2.6 at 15° from c). The plasmon is given for light polarised in the direction in which the crystal conducts best. That polarisation's ε₁ first rises through zero at 1.90 eV, but with an ε₂ of 4.1 that is too damped to count as a plasmon. With such a loss a zero counts only if its width is under a fifth of its energy, and this one's width is 1.07 eV. The lowest zero that is sharp, or has little loss, is the plasmon at 16.07 eV.", "Up to 8 eV, the mean ε₂ of the transitions between bands has local peaks of 70 at 0.4 eV and 9.8 at 5.4 eV. For light polarised in the direction in which the crystal conducts best, the ε₂ of the transitions between bands is already over 1 at 0.3 eV, the lowest energy that is looked at, so no onset is given. A clear window, in which it stays under 1 just above the plasmon, is looked for only where the plasmon lies under 5 eV.", "At 633 nm, by axis, ε is −0.55 + 3.5i at 18° from c, 0.04 + 3.4i along b and 0.42 + 4.0i at 38° from a. Depending on the polarisation, the reflectance runs from 25 to 28%, a contrast of 2 points by the unrounded values.", "Between 0.5 and 5 eV, a small sphere of it in water absorbs with its most prominent peak at 1.74 eV, where its cross-section for each volume is 40 μm² per μm³ and ε is −2.8 + 3.9i for the polarisation that absorbs most. The sphere's plasmon needs ε₁ near −3.5 and a small ε₂.", "From 0.31 eV to 0.42 eV, ε₁ is negative for one polarisation and positive for another, and that is the widest of several such stretches. But to count as hyperbolic it has to be larger in size than ε₂ in both, and no such range is 0.05 eV wide. Within that stretch it comes nearest at 0.36 eV, where ε is −44 + 44i at 45° from a and 7.1 + 98i at 26° from c."]}, "run_times": {"this_property": ["r²SCAN+rVV10 single point with independent-particle optics (12 atoms, 192 k-points, 48-point k-mesh for the optics, 205 bands, k·p interpolation between the k-points): 55 s on 16 vCPUs (AMD EPYC)."]}}